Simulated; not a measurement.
{"formula": "Ca4Nb2O9", "space_group": "P2_1/c", "property": "point defect", "of": {"defect": "interstitial Nb"}, "method": {"name": "DD-RSH-CAM supercell at one k-point, with the atoms held where r²SCAN left them after a search in PBEsol, and corrected for its size", "program": "VASP 6.6.1, with our DFT code for the band gap and the permittivities, and pydefect 0.10.1 for the correction", "known_error": "This sort of defect wasn't checked systematically, but donors' levels deeper than 0.1 eV were 0.4 eV from measured ones on average, and anion vacancies' 0.2 eV."}, "notes": ["Charges from +5 to +1 were calculated, in a supercell of 120 atoms whose images lie 11.0 Å apart. There, at one mean-value k-point, away from Γ, VASP relaxed 13 defect structures with PBEsol, and then, with r²SCAN, the best at each charge that the defect held. A relaxation stops, often at its first step in the second functional, once it is predicted to gain under 4 meV more in the first or 8 meV in the second, and that gain is counted. One that runs out of steps may have up to 50 meV left. The size correction (after Kumagai and Oba) uses a static permittivity of 21 to 51 by axis.", "Each charge's spin was chosen in PBEsol, at a k-point that splits degenerate levels, so a higher one may be the true one. Only its likeliest places were calculated, so a lower one may have been missed. Only the nearest neighbours are listed, so longer bonds may be left out.", "The remaining notes are on the crystal's structure and ground state.", "In a wide-gap oxide of Ti, V, Nb, Ta, Mo or W, the gap in r²SCAN is typically 0 to 15% below the measured edge of absorption, by our tests."], "caution": "Some of these results are doubtful; see the notes after them.", "structure": {"cell": {"a": 9.82, "b": 5.522, "c": 17.049, "beta": 123.98}, "sites": [["Ca", "2a", 0, 0, 0], ["Ca", "2d", 0.5, 0, 0.5], ["Ca", "4e", 0.0449, 0.0204, 0.3917], ["Ca", "4e", 0.2865, 0.5022, 0.7705], ["Ca", "4e", 0.3776, 0.0165, 0.0738], ["Nb", "4e", 0.1768, 0.5103, 0.3371], ["Nb", "4e", 0.3301, 0.5082, 0.1621], ["O", "4e", 0.0474, 0.7005, 0.7502], ["O", "4e", 0.1244, 0.616, 0.4246], ["O", "4e", 0.1714, 0.1699, 0.5515], ["O", "4e", 0.1995, 0.7019, 0.6291], ["O", "4e", 0.2232, 0.0926, 0.7342], ["O", "4e", 0.2636, 0.2096, 0.4026], ["O", "4e", 0.3798, 0.6778, 0.3989], ["O", "4e", 0.4435, 0.6183, 0.1066], ["O", "4e", 0.479, 0.2133, 0.2175]], "relaxed_in": "r²SCAN", "starting_structure": "a calculated one from the Materials Project"}, "values": {"host_band_gap_eV": 6.25, "stable_charges": null, "transition_levels": [{"charges": "+5/+4", "above_valence_band_eV": 4.24, "below_conduction_band_eV": 2.01}, {"charges": "+4/+3", "above_valence_band_eV": 4.39, "below_conduction_band_eV": 1.86}, {"charges": "+3/+2", "above_valence_band_eV": 4.94, "below_conduction_band_eV": 1.31}, {"charges": "+2/+1", "above_valence_band_eV": 5.16, "below_conduction_band_eV": 1.09}, {"charges": "+1/0", "above_valence_band_eV": null, "below_conduction_band_eV": null}]}, "ground_state": {"method": "r²SCAN", "program": "our DFT code", "energy_above_hull_meV_per_atom": 0, "magnetic_order": "none"}, "notes_on_the_results": {"notes": ["VASP then ran DD-RSH-CAM on five of the defect's structures and on the perfect cell, with the atoms held. Those are the states that were stable in r²SCAN or might become so, and the hybrid hasn't tested any other charge. The valence-band top is the perfect cell's highest level, moved by r²SCAN's step from its k-point to the true top, and the gap of 6.3 eV is DD-RSH-CAM's by our DFT code. DD-RSH-CAM's share of exact exchange falls from 100% at short range to 24% at long range, which is the inverse of the crystal's electronic permittivity, and is half way between at 0.3 Å. Where a band edge is made of d levels whose shell isn't full, DD-RSH-CAM's gap can be far too wide: by 1 to 3 eV in the monoxides from MnO to NiO (Liu et al., 2020, J. Phys.: Condens. Matter 32, 015502). In our tests it is 0.7 eV too wide in TiO₂, whose shell is empty, and in LiCoO₂, whose cobalt has no moment, it is 6.5 eV where HSE06 gives 4.2.", "The study in r²SCAN has these doubts. No charge more negative than +1 was calculated. The defect may rearrange again to take more carriers, so which of those are stable isn't known. The hybrid ran only on its structures, so a level beside a charge of 0 isn't settled here either.", "As the Fermi level rises through the gap, the defect's charge seems to go from +5 to +4, then +3, then +2, then +1, then 0. (+5/+4) lies 4.24 eV above the valence-band top and 2.01 eV below the conduction-band bottom. (+4/+3) lies 4.39 eV above the valence-band top and 1.86 eV below the conduction-band bottom. (+3/+2) lies 4.94 eV above the valence-band top and 1.31 eV below the conduction-band bottom. (+2/+1) lies 5.16 eV above the valence-band top and 1.09 eV below the conduction-band bottom. (+1/0) isn't settled: at a charge of 0, its electron might trap itself in so polar a crystal, and no distortion that would trap it was calculated. It isn't known whether the defect can turn negative.", "Counting from the valence-band top, the study from r²SCAN's energies, in HSE06's gap of 4.9 eV, has (+5/+4) at 3.45 eV; (+4/+3) at 3.47 eV; (+3/+1) at 4.07 eV; (+1/0) not settled. That puts (+5/+4) 1.50 eV, (+4/+3) 1.48 eV and (+3/+1) 0.88 eV below HSE06's conduction-band bottom. Not all of that study's levels are settled.", "At a charge of +3, it has 5 O at 1.90 to 2.31 Å, and one Ca atom has moved 1.1 Å away from it. At a charge of +2, with one unpaired electron and 63% of the atoms' spin on one Nb, it has 5 O at 1.96 to 2.36 Å, and one Ca atom has moved 1.0 Å away from it. At a charge of +4, with one unpaired electron and 74% of the atoms' spin on one Nb, it has 5 O at 1.88 to 2.21 Å, and one Ca atom has moved 1.1 Å away from it. At a charge of +1, it has 5 O at 1.99 to 2.30 Å, and one Ca atom has moved 0.9 Å away from it. At a charge of +5, it has 5 O at 1.85 to 2.15 Å, and one Ca atom has moved 1.2 Å away from it.", "At a charge of +5, DD-RSH-CAM leaves a force of 1.4 eV/Å, net of any in the perfect cell, on an atom, so that state might gain up to some tenths of an eV by relaxing.", "Where Nb has a partly filled d or f shell, its levels are less sure, since its structures and spins are r²SCAN's, and a hybrid too can misplace such a shell. At a charge of +5 the correction for the cell's size is 1.5 eV. It takes the charge as a point, and hasn't been tested here at so high a charge, so what rests on that state is less sure than usual.", "The charges +4 and +2 are stable by 0.11 eV at most, which is within this method's error, so they may not all be stable."]}, "run_times": {"this_property": ["Our DFT code, r²SCAN DFPT permittivity and Born charges with their ground state (60 atoms, 16 k-points, further k-points of its own for the field's response): 57 s on 16 vCPUs (AMD EPYC).", "Our DFT code, RPA@r²SCAN dielectric matrix at one q-point with its ground state (60 atoms, 2 k-points, 3,198 empty bands, 100 eV screening cutoff): 6.8 min on 16 vCPUs (AMD EPYC).", "Our DFT code, DD-RSH-CAM single point (60 atoms, 8 k-points): 4.4 min on 32 vCPUs (AMD EPYC).", "Our DFT code, DD-RSH-CAM's screened stand-in single point with band energies (60 atoms, 8 k-points, bands at 4 k-points): 6.8 min on 32 vCPUs (AMD EPYC).", "Our DFT code, r²SCAN single point (60 atoms, 16 k-points): 16 s on 16 vCPUs (AMD EPYC).", "Our DFT code, HSE06 single point with band energies (60 atoms, 8 k-points, bands at 4 k-points): 5.8 min on 32 vCPUs (AMD EPYC).", "Our DFT code, r²SCAN single point with band energies (60 atoms, 30 k-points, bands at 4 k-points): 19 s on 16 vCPUs (AMD EPYC).", "Our DFT code, r²SCAN DFPT Γ-point phonons, permittivity and Born charges with their ground state (60 atoms, 16 k-points, further k-points of its own for the field's response): 6.7 min on 16 vCPUs (AMD EPYC).", "pydefect, finite-size charge corrections, 23 runs: 2 to 4 s each on 4 vCPUs, summing to 70 s.", "Its runs, timed or not, include those on the perfect crystal, and the semilocal search for the defect's structures."]}}